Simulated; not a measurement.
{"formula": "CsCrSnS4", "space_group": "Pm", "property": "refractive index and optical absorption", "method": {"name": "r²SCAN+rVV10 by independent particles, moved to HSE06's gap, without excitons, local fields, phonons or spin–orbit coupling", "program": "dft", "known_error": "We have no test on magnets, and in our tests on 54 other crystals with direct gaps over 1.2 eV, it missed the refractive index measured below the gap by 3% on average."}, "notes": ["In a magnet one shift for all transitions is crude, and those within an ion's own shell, which colour many such crystals, are missing.", "HSE06 can open a false gap in a magnetic chalcogenide, pnictide or intermetallic compound of V, Cr, Fe, Co or Ni that is really a metal, or make a real gap far too wide: in one of our tests three times the measured one.", "The onsets share the error of HSE06's gap. In our tests on 44 magnetic insulators of 3d metals, HSE06 missed the measured gap, mostly an edge of absorption, by 0.7 eV on average, and was usually too wide.", "The remaining notes are on the crystal's structure and ground state.", "Without a U, the gap in r²SCAN+rVV10 of a compound with moments on an open d shell can be several times too narrow.", "r²SCAN+rVV10 can choose the wrong magnetic order, or give one to a crystal that really has none."], "structure": {"cell": {"a": 6.187, "b": 3.676, "c": 8.484, "beta": 104.72}, "sites": [["Cs", "1a", 0, 0, 0], ["Cr", "1a", 0.1292, 0, 0.5045], ["Sn", "1b", 0.6297, 0.5, 0.5033], ["S", "1a", 0.5097, 0, 0.6763], ["S", "1a", 0.7479, 0, 0.331], ["S", "1b", 0.0345, 0.5, 0.6648], ["S", "1b", 0.226, 0.5, 0.344]], "relaxed_in": "r²SCAN+rVV10", "starting_structure": "a calculated one, made by putting other elements into a structure from the Materials Project or the Crystallography Open Database and relaxing it with the learned potential PET-OMat"}, "values": {"refractive_index_at_long_wavelengths": 2.39, "electronic_permittivity": 5.71, "refractive_index_at_589_nm": 2.59, "refractive_index_at_589_nm_by_polarisation": {"perpendicular to the ab plane": 2.35, "along b": 2.7, "along a": 2.71}, "birefringence_at_long_wavelengths": 0.237, "birefringence_at_589_nm": 0.363, "abbe_number": null, "onset_of_direct_absorption_at_1_per_μm_eV": 2.57, "onset_above_band_gap_eV": 0.58, "onset_of_direct_absorption_at_10_per_μm_eV": 3.21, "direct_absorption_at_589_nm_per_μm": 0, "efficiency_of_an_ideal_solar_cell_0.5_μm_thick_by_direct_absorption_percent": 8.6}, "ground_state": {"method": "r²SCAN+rVV10", "program": "dft", "energy_above_hull_meV_per_atom": 0, "magnetic_order": "antiferromagnetic"}, "notes_on_the_results": {"notes": ["Every transition is moved up by 0.62 eV, which makes the least direct gap 2.38 eV, as in HSE06. The band gap in HSE06 is 1.99 eV, and without phonons nothing is absorbed between the two.", "The transition across r²SCAN+rVV10's least direct gap is forbidden or nearly so: its Kane energy 2|p|²/m is under 0.01 eV. The first transition at that point whose mean Kane energy is 1 eV or more lies 2.24 eV higher.", "Some polarisation reaches 1 per μm at 2.55 eV, and at 2.99 eV all of them do, a spread of 0.44 eV. The first polarisation lies at 6° from a and the last perpendicular to the ab plane, 86° apart.", "Up to 9 eV, the mean ε₂, smoothed by 0.1 eV, has peaks of 6.1 at 3.7 eV, 6.2 at 4.8 eV, 5.8 at 5.6 eV and 7.4 at 6.5 eV.", "The mean index rises by 0.2670 from 656 to 486 nm, for an Abbe number of 6.0, which doesn't count, since the crystal absorbs at or near those wavelengths.", "Sunlight (AM1.5G) offers 14.9 mA/cm² above the band gap of 1.99 eV, of which a film 500 nm thick on a mirror, with no reflection at its front, absorbs 5.6 by direct transitions. With only the radiative loss of a perfect absorber with that gap, a film's efficiency would be 8.6%. With so indirect a gap a real film also absorbs with a phonon's help, as silicon does, and could be far more efficient."]}, "run_times": {"this_property": ["HSE06 single point with band energies (14 atoms, 18 k-points, bands at 6 k-points, spin-polarised): 51 s on 16 vCPUs (Intel Xeon).", "r²SCAN+rVV10 single point with independent-particle optics (14 atoms, 108 k-points, 54-point k-mesh for the optics, 139 bands, k·p interpolation between the k-points, spin-polarised): 1.9 min on 16 vCPUs (Intel Xeon).", "r²SCAN+rVV10 single point with independent-particle optics (14 atoms, 108 k-points, 1 k-point for the optics, 36 empty bands, spin-polarised): 1.9 min on 16 vCPUs (Intel Xeon).", "Together these used 75 vCPU-minutes."]}}